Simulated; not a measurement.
{"material": "amorphous Ti₄₈Al₂₉Nb₂₃ oxide", "family": "optical oxide films and glasses", "design": {"base": "Ti", "second": "Al", "second_percent": 29, "third": "Nb", "third_percent": 23, "fourth": null, "fourth_percent": 0}, "nominal_atomic_percent": {"Al": 9.76, "Nb": 7.74, "O": 66.33, "Ti": 16.16}, "method": "One cell of this glass, which learned potentials quenched from the melt and DFT then relaxed. One cell's values scatter about the glass's. Springs kept the hot anions from pairing. So fast a quench leaves more disorder than a real glass has, and the composition may really crystallise or unmix. VASP then calculated the cells in r²SCAN+rVV10 at one k-point, without spin. A cell counts as relaxed if no force is over 0.15 eV/Å. A learned potential proposes how the ions follow a strain or a field, and directions in which it slides are pinned. That can leave one cell's modulus a fifth too high. The moduli are Voigt's averages, an upper bound. Neighbours are counted within 1.32 times the cation's usual distance to its three nearest anions, and their means are over the cations. The mean bond length averages each kind of bond's median. The formation energy is from the elements' crystals and molecules, whose runs had their own cutoff and k-meshes, with no correction. The electrons' responses are plain r²SCAN's. The spectrum is of independent electrons on a finer mesh, with the empty bands raised by HSE06's shift. Tauc's line is fitted where α is 30,000 to 200,000 per cm, and no gap is given where it ends well below the cells' lowest transitions. The index is at 633 nm, from ε∞ in a finite field, with that spectrum's dispersion.", "check_against_measurements": {"summary": "Against measurements on dense films and bulk glasses of oxides and oxynitrides, this method's mean error, and its root-mean-square error in a change, were: density 1% low and 5% (45 cases); Young's modulus 18% low and 21% (29 cases); index 1% high and 3% (34 cases); dielectric constant κ 3% low and 37% (76 cases); Tauc gap 13% low and 23% (31 cases, and 1 with no value). Over amorphous materials of all sorts, they were 1% high and 2% for 50 bond lengths, and 1% high and 13% for 53 coordination numbers. No formation energy or thermal conductivity was compared.", "properties": {"density": {"bar": "met", "least_change_taken_as_resolved": "12%"}, "Young's modulus": {"bar": "missed, with an error in a change of 21% (23% among films), against a bar of 11% and 64% for predicting no change", "least_change_taken_as_resolved": "26%"}, "refractive index": {"bar": "missed, with an error in a change of 4.1% among films, against a bar of 3.5% and 19% for predicting no change", "least_change_taken_as_resolved": "7%"}, "dielectric constant κ": {"bar": "missed, with an error in a change of 37% (45% among films), against a bar of 15% and 90% for predicting no change", "least_change_taken_as_resolved": "57%"}, "Tauc gap": {"bar": "missed, with an error in a change of 23%, against a bar of 9% and 39% for predicting no change", "least_change_taken_as_resolved": "26%"}, "mean bond length": {"bar": "missed, with an error in a change of 2.7% among films, against a bar of 2% and 22% for predicting no change", "least_change_taken_as_resolved": "4%"}, "mean coordination number": {"bar": "missed, with an error in a change of 13% (15% among films), against a bar of 10% and 69% for predicting no change", "least_change_taken_as_resolved": "17%"}}}, "atoms_in_the_cell": {"Al": 10, "Nb": 8, "O": 69, "Ti": 17}, "density_g_per_cm3": 4.11, "youngs_modulus_gpa": 104.665, "mean_coordination": 5.514, "mean_bond_length_angstrom": 1.92, "formation_energy_ev_per_atom": -3.154, "static_dielectric_constant": 21.791, "refractive_index": 2.224, "tauc_gap_ev": 4.072, "bulk_modulus_gpa": 91.013, "shear_modulus_gpa": 39.999, "electronic_dielectric_constant": 4.692, "hse06_gap_between_levels_at_gamma_ev": 4.058, "failures": [], "structure_from_the_learned_potential": {"cubic_cell_side_angstrom": 10.584, "positions_angstrom": {"Al": [[0.929, 7.702, 4.445], [0.715, 1.172, 8.13], [10.186, 9.338, 7.163], [2.732, 5.557, 4.664], [4.116, 6.351, 7.713], [7.711, 9.772, 4.8], [2.874, 10.193, 3.608], [3.469, 7.669, 2.332], [9.625, 1.797, 4.577], [5.086, 8.778, 9.648]], "Nb": [[7.378, 7.997, 7.312], [5.386, 6.982, 4.994], [7.544, 1.85, 0.725], [2.476, 2.586, 5.625], [6.429, 9.883, 1.907], [6.045, 4.653, 3.085], [5.272, 1.518, 3.91], [10.507, 4.365, 9.302]], "O": [[3.118, 6.877, 0.807], [4.482, 5.338, 3.911], [2.195, 4.057, 3.767], [9.829, 7.843, 3.786], [9.202, 0.167, 4.08], [9.337, 4.829, 5.282], [0.427, 5.17, 7.616], [5.562, 8.712, 0.78], [6.432, 0.458, 5.151], [9.523, 8.542, 8.644], [10.103, 2.704, 8.38], [0.422, 6.341, 9.936], [8.58, 2.217, 5.917], [0.886, 5.853, 4.938], [2.371, 7.067, 3.567], [6.796, 1.234, 2.612], [5.631, 0.948, 0.419], [10.328, 5.525, 2.428], [9.941, 8.462, 1.442], [6.695, 8.693, 8.869], [2.786, 4.292, 6.056], [6.253, 5.13, 9.681], [3.002, 1.419, 3.818], [1.131, 0.793, 9.81], [8.48, 6.88, 0.411], [7.534, 9.025, 3.133], [0.401, 7.951, 6.199], [1.122, 9.493, 3.887], [2.841, 1.544, 0.918], [3.202, 9.452, 5.208], [3.701, 6.666, 5.869], [1.254, 8.678, 10.24], [3.102, 4.42, 1.258], [8.553, 6.542, 7.203], [4.939, 7.793, 3.367], [7.074, 0.565, 7.607], [9.281, 3.109, 3.482], [4.475, 1.89, 5.734], [7.871, 10.473, 0.814], [2.065, 1.956, 7.297], [0.905, 2.849, 2.266], [5.497, 5.582, 1.419], [7.401, 2.311, 9.484], [8.615, 9.205, 6.259], [6.599, 3.18, 4.335], [2.833, 5.358, 9.256], [0.634, 2.374, 5.04], [4.462, 7.136, 9.376], [8.877, 4.549, 10.127], [3.706, 10.057, 9.953], [4.88, 1.795, 8.324], [1.303, 10.065, 7.415], [9.399, 2.034, 0.712], [7.637, 5.794, 2.532], [2.848, 9.329, 1.995], [7.09, 3.598, 1.457], [4.729, 4.651, 7.643], [6.731, 5.594, 4.851], [4.604, 3.359, 10.176], [4.754, 3.034, 2.762], [1.096, 3.464, 10.33], [4.49, 9.753, 7.538], [4.795, 10.453, 3.073], [2.636, 7.594, 7.895], [6.538, 8.489, 5.469], [9.72, 0.485, 7.62], [5.784, 6.933, 7.081], [0.601, 0.17, 1.677], [7.267, 3.638, 7.325]], "Ti": [[2.834, 3.048, 2.288], [7.761, 3.942, 5.594], [5.413, 0.642, 6.938], [2.303, 7.015, 9.73], [0.136, 4.193, 3.65], [8.385, 1.817, 7.783], [2.804, 9.162, 6.916], [7.402, 5.301, 0.477], [0.59, 1.908, 0.742], [9.142, 6.864, 2.356], [2.129, 10.101, 0.378], [5.742, 3.619, 8.549], [10.224, 9.701, 2.84], [9.989, 7.852, 10.215], [10.224, 6.117, 6.379], [4.239, 5.232, 0.042], [4.234, 1.514, 10.156]]}}, "structure_relaxed_by_dft": {"cubic_cell_side_angstrom": 10.58, "positions_angstrom": {"Al": [[0.951, 7.698, 4.448], [0.698, 1.199, 8.151], [10.199, 9.352, 7.155], [2.766, 5.566, 4.647], [4.17, 6.421, 7.648], [7.721, 9.779, 4.785], [2.88, 10.191, 3.618], [3.489, 7.679, 2.319], [9.629, 1.798, 4.586], [5.059, 8.802, 9.559]], "Nb": [[7.431, 8.007, 7.307], [5.44, 6.991, 4.966], [7.503, 1.825, 0.722], [2.486, 2.603, 5.644], [6.4, 9.844, 1.897], [6.056, 4.646, 3.046], [5.269, 1.52, 3.905], [10.56, 4.397, 9.327]], "O": [[3.123, 6.889, 0.804], [4.502, 5.347, 3.879], [2.191, 4.056, 3.78], [9.853, 7.829, 3.78], [9.208, 0.173, 4.08], [9.381, 4.827, 5.29], [0.464, 5.147, 7.605], [5.532, 8.733, 0.716], [6.434, 0.457, 5.139], [9.496, 8.538, 8.608], [10.084, 2.722, 8.394], [0.37, 6.37, 9.925], [8.586, 2.211, 5.928], [0.918, 5.865, 4.94], [2.396, 7.081, 3.562], [6.802, 1.208, 2.605], [5.596, 0.941, 0.429], [10.326, 5.52, 2.433], [9.95, 8.452, 1.453], [6.708, 8.666, 8.859], [2.829, 4.307, 6.049], [6.292, 5.102, 9.636], [2.996, 1.427, 3.819], [1.091, 0.794, 9.832], [8.464, 6.897, 0.407], [7.557, 9.012, 3.118], [0.425, 7.965, 6.197], [1.141, 9.487, 3.903], [2.83, 1.54, 0.938], [3.239, 9.529, 5.25], [3.74, 6.683, 5.827], [1.247, 8.667, 10.23], [3.08, 4.4, 1.294], [8.572, 6.519, 7.193], [4.972, 7.815, 3.333], [7.072, 0.546, 7.598], [9.243, 3.131, 3.523], [4.475, 1.879, 5.736], [7.83, 10.441, 0.782], [2.047, 1.989, 7.319], [0.887, 2.816, 2.307], [5.487, 5.558, 1.377], [7.396, 2.315, 9.467], [8.644, 9.209, 6.23], [6.589, 3.175, 4.324], [2.694, 5.316, 9.361], [0.639, 2.386, 5.038], [4.422, 7.142, 9.329], [8.919, 4.549, 10.149], [3.661, 10.075, 9.939], [4.874, 1.768, 8.323], [1.315, 10.078, 7.442], [9.357, 2.015, 0.749], [7.637, 5.771, 2.506], [2.846, 9.334, 1.999], [7.062, 3.582, 1.434], [4.643, 4.694, 7.721], [6.77, 5.594, 4.821], [4.574, 3.347, 10.161], [4.75, 3.021, 2.749], [1.089, 3.44, 10.376], [4.518, 9.683, 7.614], [4.785, 10.452, 3.068], [2.619, 7.556, 7.851], [6.562, 8.5, 5.473], [9.715, 0.495, 7.622], [5.824, 6.927, 7.041], [0.6, 0.152, 1.687], [7.201, 3.612, 7.275]], "Ti": [[2.804, 3.002, 2.319], [7.78, 3.923, 5.564], [5.427, 0.609, 6.939], [2.307, 7.018, 9.721], [0.134, 4.203, 3.68], [8.388, 1.842, 7.799], [2.804, 9.164, 6.941], [7.409, 5.288, 0.444], [0.544, 1.896, 0.768], [9.142, 6.863, 2.345], [2.098, 10.093, 0.392], [5.711, 3.634, 8.539], [10.223, 9.678, 2.861], [9.95, 7.876, 10.206], [10.248, 6.118, 6.393], [4.167, 5.179, 0.063], [4.203, 1.492, 10.142]]}}, "run_times": ["melt and quench on the learned potential PET-MAD-S 1.6 (with VASP's single points, to correct its pressure), 6 runs (101 to 104 atoms): 3,572 to 3,899 s each on 4 vCPUs (Intel Xeon).", "r²SCAN+rVV10 relaxation in VASP, 6 runs (101 to 104 atoms): 342 to 1,423 s each on 16 vCPUs (AMD EPYC, Intel Xeon).", "r²SCAN response to a field in VASP, 4 runs (101 to 104 atoms): 1,622 to 2,593 s each on 16 vCPUs (AMD EPYC, Intel Xeon).", "r²SCAN+rVV10 force constants in VASP, 4 runs (101 to 104 atoms): 751 to 1,447 s each on 16 vCPUs (AMD EPYC, Intel Xeon).", "r²SCAN+rVV10 elastic constants in VASP, 6 runs (101 to 104 atoms): 891 to 2,250 s each on 16 vCPUs (AMD EPYC, Intel Xeon).", "HSE06 levels in VASP, 4 runs (101 to 104 atoms): 195 to 304 s each on 16 vCPUs (AMD EPYC, Intel Xeon).", "r²SCAN optical spectrum in VASP, 4 runs (101 to 104 atoms): 723 to 847 s each on 16 vCPUs (AMD EPYC, Intel Xeon)."]}